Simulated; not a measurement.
{"formula": "La8ZnIn2", "space_group": "C2/m", "property": "plasma frequency and Fermi velocity", "method": {"name": "r²SCAN", "program": "The DFT code and BoltzTraP2 26.3.1", "known_error": "In our tests on 28 metals, its plasma frequencies missed the measured ones by 13% in the median and were mostly too high, most of all in the magnets Fe and FeSn, at 1.7 and 2.6 times the measured."}, "notes": ["BoltzTraP2 interpolated the bands from 3630 irreducible k-points. The sums over the Fermi surface are at 300 K, without spin–orbit coupling. The plasma frequency is Drude's, unscreened. All electrons are taken to have one mean free path λ, which isn't calculated. Correlations that make electrons heavier are left out."], "values": {"plasma_frequency_eV": 2.17, "rms_fermi_velocity_1e5_m_per_s": 2.37, "resistivity_times_mean_free_path_1e-16_ohm_m2": 26.8, "lowest_plasma_frequency_eV": 1.94, "highest_plasma_frequency_eV": 2.54, "resistivity_times_mean_free_path_along_best_axis_1e-16_ohm_m2": 20.2, "resistivity_times_mean_free_path_along_worst_axis_1e-16_ohm_m2": 32.2}, "structure": {"cell": {"a": 19.345, "b": 5.524, "c": 6.959, "beta": 105.62}, "sites": [["La", "4i", 0.0924, 0, 0.4479], ["La", "4i", 0.1558, 0, 0.9608], ["La", "4i", 0.2902, 0, 0.7425], ["La", "4i", 0.4928, 0, 0.225], ["Zn", "2a", 0, 0, 0], ["In", "4i", 0.3233, 0, 0.2911]], "relaxed_in": "r²SCAN", "starting_structure": "a calculated one from the Alexandria database"}, "ground_state": {"method": "r²SCAN", "program": "dft", "energy_above_hull_meV_per_atom": 26, "magnetic_order": "none"}, "notes_on_the_results": {"notes": ["The plasma frequency is 2.54 eV at 21° from c, 1.97 at 16° from [101] and 1.94 along b, with a root mean square of 2.17. On their own k-mesh, these sums have 1.04 states per eV and atom at the Fermi level.", "The resistivity times λ is 20.2 × 10⁻¹⁶ Ω m² at 20° from c, 32.1 along b and 32.2 at 15° from [101], with a harmonic mean of 26.8."]}, "run_times": {"this_property": ["r²SCAN single point with band energies, 10 runs (11 atoms, 144 k-points): from 19 s (bands at 70 k-points) to 2.1 min (bands at 1,815 k-points) on 16 vCPUs (AMD EPYC), summing to 9.0 min.", "BoltzTraP2, band interpolation and Boltzmann transport, 4 runs (11 atoms, 8 bands): from 5 s (163 irreducible k-points) to 17 s (1,332 irreducible k-points) on 4 vCPUs (AMD EPYC), summing to 35 s.", "BoltzTraP2, band interpolation and Boltzmann transport (11 atoms, 8 bands, 3,630 irreducible k-points): 40 s on 32 vCPUs (AMD EPYC).", "Together these used 2.8 vCPU-hours."]}}